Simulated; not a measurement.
{"series": "Fluorite oxides with 1 Ca on cation sites and 1 anion vacancy, in a cell of 32 formula units, as a (111) film at +3% strain", "what_changes": "the host", "about": "These values are gathered from the members' own records, and the series may have further members that aren't given here. A pair of members is compared in the methods that have both. The methods disagree on it if two put it in opposite orders, each by more than any stated margin, and it's otherwise too close to tell if one is within that margin. Signs are counted likewise. A percentage is null where the mean size is within the margin. Agreement between methods doesn't show that they're right.", "quantities": [{"quantity": "the monoclinic (P2₁/c) phase's energy over that of the polar phase in the film's named orientation, in meV per formula unit"}, {"quantity": "the tetragonal (P4₂/nmc) phase's energy over that of the polar phase in the film's named orientation, in meV per formula unit"}, {"quantity": "the best-oriented polar phase's energy over that of the polar phase in the film's named orientation, in meV per formula unit"}, {"quantity": "the polar phase's gap, in eV", "methods_and_checks": ["DFT, from structures that the learned potential PET-MAD proposed. Each semilocal functional has its own relaxations, and any other method is a single point on those of r²SCAN+rVV10. A film is a bulk cell, strained from its own composition's stress-free polar phase. The gap counts a defect's level. The nearest checks against measurements follow. The HSE06 gap, against a film of Hf0.5Zr0.5O2: 6% too high on 1 value (mark 10%). This met our marks."], "members": [{"member": "Hf0.5Zr0.5O2"}, {"member": "HfO2"}, {"member": "ZrO2"}], "agreement": {"margin": 0.03, "all methods": {"on_each_member's_sign": {"agree": 3, "disagree": 0}, "on_each_pair's_order": {"agree": 2, "disagree": 0, "too_close_to_tell": 1}}}}, {"quantity": "the barrier to uniform reversal across the cation planes, in meV per formula unit"}, {"quantity": "the barrier on the lowest free path found, in meV per formula unit"}, {"quantity": "the polarisation that reverses across the cation planes, in μC/cm²", "methods_and_checks": ["DFT, from structures that the learned potential PET-MAD proposed. Each semilocal functional has its own relaxations, and any other method is a single point on those of r²SCAN+rVV10. A film is a bulk cell, strained from its own composition's stress-free polar phase. The nearest checks against measurements follow, for r²SCAN+rVV10. The polarisation by the tetragonal route, against spontaneous ones inferred from Y-doped HfO2 films: 12% off on 3 values (mark 20%). This met our marks. That polarisation, against √3 times the remanent one of (111) HfO2 films with Ce, Y or Zr: 2.1 times as large on 5 values (mark 20%); the changes are 46% off; 2 of 2 go the right way. This missed our marks. A remanent value counts only the part of a film that is polar and switches."], "members": [{"member": "Hf0.5Zr0.5O2", "note": "Its own record lists a doubt. In r²SCAN, the reversed state of the route across the cation planes distorted past our own limits for counting it as that phase, or changed its variant."}, {"member": "HfO2", "note": "Its own record lists a doubt. In r²SCAN, the reversed state of the route across the cation planes distorted past our own limits for counting it as that phase, or changed its variant. In PBEsol, the reversed state of the route across the cation planes distorted past our own limits for counting it as that phase, or changed its variant."}, {"member": "ZrO2", "note": "Its own record lists a doubt. In r²SCAN, the reversed state of the route across the cation planes distorted past our own limits for counting it as that phase, or changed its variant. In PBEsol, the reversed state of the route across the cation planes distorted past our own limits for counting it as that phase, or changed its variant."}], "agreement": {"margin": 0.3, "all methods": {"on_each_member's_sign": {"agree": 3, "disagree": 0}, "on_each_pair's_order": {"agree": 2, "disagree": 0, "too_close_to_tell": 1}}}}]}